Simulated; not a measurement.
{"formula": "PtP2O7", "space_group": "P-1", "property": "electric field gradients and quadrupole couplings", "method": {"name": "r²SCAN", "program": "dft", "known_error": "In our tests on 74 crystals, 83 quadrupole couplings of various elements lay typically 10% from the measured ones, and within 25% four times in five, though small ones can be far off."}, "notes": ["The gradients are for atoms at rest. Vzz is the tensor's principal value of largest size. A coupling is the size of eQVzz/h, for the isotope's tabulated quadrupole moment Q (Stone, IAEA, INDC(NDS)-0833, 2021). A site's number counts its element's sites in the structure's order.", "Spin–orbit coupling is left out, which can move the gradients at and beside Pt. In our tests it moved some heavy elements' by next to nothing, and Bi's in Bi₂Se₃ by over half.", "The remaining notes are on the crystal's structure and ground state.", "In our tests on compounds of Rh, Ir, Pd, Pt or Au with oxygen or a halogen, the gap in r²SCAN was typically 30 to 50% narrower than HSE06's, which may itself be too wide."], "caution": "Some of these results are doubtful; see the notes after them.", "structure": {"cell": {"a": 4.744, "b": 6.844, "c": 7.981, "alpha": 91.67, "beta": 91.98, "gamma": 107.39}, "sites": [["Pt", "1a", 0, 0, 0], ["Pt", "1h", 0.5, 0.5, 0.5], ["P", "2i", 0.0436, 0.6476, 0.2674], ["P", "2i", 0.3832, 0.7496, 0.8117], ["O", "2i", 0.107, 0.3271, 0.571], ["O", "2i", 0.1435, 0.8393, 0.1673], ["O", "2i", 0.18, 0.5245, 0.8514], ["O", "2i", 0.1957, 0.8958, 0.815], ["O", "2i", 0.323, 0.5843, 0.2967], ["O", "2i", 0.3767, 0.2216, 0.0497], ["O", "2i", 0.481, 0.7484, 0.6312]], "relaxed_in": "r²SCAN", "starting_structure": "a calculated one from the Open Quantum Materials Database"}, "values": {"sites": {"Pt1": {"Vzz_1e21_V_per_m2": null}, "Pt2": {"Vzz_1e21_V_per_m2": null}, "P1": {"Vzz_1e21_V_per_m2": 4.58, "asymmetry": 0.15}, "P2": {"Vzz_1e21_V_per_m2": 5.51, "asymmetry": 0.14}, "O1": {"Vzz_1e21_V_per_m2": 13.4, "asymmetry": 0.6, "Vzz_axis": "at 31° to its shortest bond (to P)", "isotope": "17O", "quadrupole_coupling_size_MHz": 8.32, "highest_NQR_line_MHz": 2.35}, "O2": {"Vzz_1e21_V_per_m2": 14.4, "asymmetry": 0.34, "Vzz_axis": "at 21° to its shortest bond (to P)", "isotope": "17O", "quadrupole_coupling_size_MHz": 8.9, "highest_NQR_line_MHz": 2.61}, "O3": {"Vzz_1e21_V_per_m2": 13.6, "asymmetry": 0.43, "Vzz_axis": "at 24° to its shortest bond (to P)", "isotope": "17O", "quadrupole_coupling_size_MHz": 8.4, "highest_NQR_line_MHz": 2.44}, "O4": {"Vzz_1e21_V_per_m2": 13.6, "asymmetry": 0.53, "Vzz_axis": "at 28° to its shortest bond (to P)", "isotope": "17O", "quadrupole_coupling_size_MHz": 8.39, "highest_NQR_line_MHz": 2.4}, "O5": {"Vzz_1e21_V_per_m2": 13.4, "asymmetry": 0.5, "Vzz_axis": "at 27° to its shortest bond (to P)", "isotope": "17O", "quadrupole_coupling_size_MHz": 8.32, "highest_NQR_line_MHz": 2.39}, "O6": {"Vzz_1e21_V_per_m2": 13.6, "asymmetry": 0.58, "Vzz_axis": "at 26° to its shortest bond (to P)", "isotope": "17O", "quadrupole_coupling_size_MHz": 8.42, "highest_NQR_line_MHz": 2.39}, "O7": {"Vzz_1e21_V_per_m2": 13.3, "asymmetry": 0.66, "Vzz_axis": "at 33° to its shortest bond (to P)", "isotope": "17O", "quadrupole_coupling_size_MHz": 8.25, "highest_NQR_line_MHz": 2.31}}}, "ground_state": {"method": "r²SCAN", "program": "dft", "energy_above_hull_meV_per_atom": 0, "magnetic_order": "none"}, "notes_on_the_results": {"notes": ["In 10²¹ V/m², Vzz comes out as +4.71 (asymmetry 0.46) at Pt1 and +5.48 (asymmetry 0.46) at Pt2. That isn't given as a value, since it's what is left of large parts that cancel, on which our codes have disagreed.", "By Löwdin's projections, O2's p orbital along the axis of Vzz holds 1.47 electrons, and the two across it 1.79 each on average; O3's p orbital along the axis of Vzz holds 1.47 electrons, and the two across it 1.80 each on average; O6's p orbital along the axis of Vzz holds 1.47 electrons, and the two across it 1.78 each on average. These counts move charge from anions to cations, so they compare only between sites with like neighbours, and to about 0.03 electron. In our tests such counts followed large changes of a gradient, but not always those of about 10%."]}, "run_times": {"this_property": ["r²SCAN single point with electric field gradients (20 atoms, 160 k-points): 11 s on 16 vCPUs (AMD EPYC).", "r²SCAN single point (20 atoms, 160 k-points): 17 s on 16 vCPUs (AMD EPYC).", "Together these used 7.5 vCPU-minutes."]}}